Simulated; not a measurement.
{"material": "amorphous Al₆₁Ge₃₄B₅ oxide", "family": "silicate glasses and oxynitrides", "design": {"base": "Al", "second": "Ge", "second_percent": 34, "third": "B", "third_percent": 5, "fourth": null, "fourth_percent": 0, "nitrogen": 0}, "nominal_atomic_percent": {"Al": 22.85, "B": 1.87, "Ge": 12.73, "O": 62.55}, "method": "One cell of this glass, which learned potentials quenched from the melt and DFT then relaxed. One cell's values scatter about the glass's. Springs kept the hot anions from pairing. So fast a quench leaves more disorder than a real glass has, and the composition may really crystallise or unmix. VASP then calculated the cells in r²SCAN+rVV10 at one k-point, without spin. A cell counts as relaxed if no force is over 0.15 eV/Å. A learned potential proposes how the ions follow a strain or a field, and directions in which it slides are pinned. That can leave one cell's modulus a fifth too high. The moduli are Voigt's averages, an upper bound. Neighbours are counted within 1.32 times the cation's usual distance to its three nearest anions, and their means are over the cations. The mean bond length averages each kind of bond's median. The formation energy is from the elements' crystals and molecules, whose runs had their own cutoff and k-meshes, with no correction. The electrons' responses are plain r²SCAN's. The spectrum is of independent electrons on a finer mesh, with the empty bands raised by HSE06's shift. Tauc's line is fitted where α is 30,000 to 200,000 per cm, and no gap is given where it ends well below the cells' lowest transitions. The index is at 633 nm, from ε∞ in a finite field, with that spectrum's dispersion.", "check_against_measurements": {"summary": "Against measurements on dense films and bulk glasses of oxides and oxynitrides, this method's mean error, and its root-mean-square error in a change, were: density 1% low and 5% (45 cases); Young's modulus 18% low and 21% (29 cases); index 1% high and 3% (34 cases); dielectric constant κ 3% low and 37% (76 cases); Tauc gap 13% low and 23% (31 cases, and 1 with no value). Over amorphous materials of all sorts, they were 1% high and 2% for 50 bond lengths, and 1% high and 13% for 53 coordination numbers. No formation energy or thermal conductivity was compared.", "properties": {"density": {"bar": "met", "least_change_taken_as_resolved": "12%"}, "Young's modulus": {"bar": "missed, with an error in a change of 21% (23% among films), against a bar of 11% and 64% for predicting no change", "least_change_taken_as_resolved": "26%"}, "refractive index": {"bar": "missed, with an error in a change of 4.1% among films, against a bar of 3.5% and 19% for predicting no change", "least_change_taken_as_resolved": "7%"}, "dielectric constant κ": {"bar": "missed, with an error in a change of 37% (45% among films), against a bar of 15% and 90% for predicting no change", "least_change_taken_as_resolved": "45%"}, "Tauc gap": {"bar": "missed, with an error in a change of 23%, against a bar of 9% and 39% for predicting no change", "least_change_taken_as_resolved": "26%"}, "mean bond length": {"bar": "missed, with an error in a change of 2.7% among films, against a bar of 2% and 22% for predicting no change", "least_change_taken_as_resolved": "4%"}, "mean coordination number": {"bar": "missed, with an error in a change of 13% (15% among films), against a bar of 10% and 69% for predicting no change", "least_change_taken_as_resolved": "17%"}}}, "atoms_in_the_cell": {"Al": 24, "B": 2, "Ge": 13, "O": 65}, "density_g_per_cm3": 3.599, "youngs_modulus_gpa": 98.608, "mean_coordination": 4.462, "mean_bond_length_angstrom": 1.79, "formation_energy_ev_per_atom": -2.601, "static_dielectric_constant": 8.304, "refractive_index": 1.695, "tauc_gap_ev": 4.872, "bulk_modulus_gpa": 70.171, "shear_modulus_gpa": 38.951, "electronic_dielectric_constant": 2.821, "hse06_gap_between_levels_at_gamma_ev": 4.804, "failures": [], "structure_from_the_learned_potential": {"cubic_cell_side_angstrom": 10.727, "positions_angstrom": {"Al": [[8.388, 3.225, 0.001], [0.019, 8.625, 0.621], [5.004, 6.627, 0.205], [6.102, 5.484, 8.83], [3.818, 6.243, 4.044], [8.472, 10.273, 0.974], [4.303, 8.385, 6.121], [1.971, 3.034, 10.022], [0.719, 4.242, 7.252], [4.636, 2.468, 8.391], [9.307, 4.579, 2.157], [6.055, 9.707, 4.48], [5.077, 3.484, 0.328], [2.848, 8.497, 1.017], [3.989, 10.206, 9.183], [0.006, 5.452, 10.637], [9.485, 2.004, 3.104], [2.63, 4.963, 1.622], [10.542, 7.099, 6.158], [5.442, 9.208, 1.523], [3.716, 2.558, 2.41], [1.029, 3.079, 4.086], [8.543, 5.272, 6.788], [6.163, 1.037, 10.727]], "B": [[3.41, 9.176, 3.916], [4.053, 7.482, 8.385]], "Ge": [[2.013, 1.702, 7.175], [7.99, 2.084, 6.33], [1.208, 6.873, 8.702], [6.616, 5.121, 3.814], [7.654, 7.63, 5.35], [7.597, 7.566, 2.259], [3.861, 5.045, 6.812], [0.829, 6.853, 3.035], [1.054, 0.207, 10.062], [9.125, 1.005, 8.939], [5.68, 2.052, 4.51], [8.797, 10.481, 4.347], [1.033, 10.718, 4.663]], "O": [[2.122, 3.333, 2.717], [5.39, 6.211, 3.283], [10.295, 9.792, 4.878], [8.838, 8.442, 1.256], [7.662, 5.496, 8.249], [6.481, 8.848, 2.995], [6.403, 0.608, 3.923], [2.856, 7.221, 9.126], [4.794, 1.821, 1.151], [10.331, 5.364, 6.416], [5.969, 8.075, 5.555], [9.174, 4.78, 0.314], [1.551, 4.512, 0.267], [8.518, 7.625, 3.808], [4.191, 4.166, 1.706], [10.228, 10.3, 0.439], [2.184, 9.855, 3.762], [6.243, 7.598, 0.991], [8.823, 7.327, 6.576], [6.228, 2.188, 6.202], [1.183, 8.162, 1.93], [4.266, 9.32, 0.049], [2.324, 5.881, 3.133], [1.198, 3.024, 5.882], [6.672, 2.764, 10.481], [2.509, 0.442, 8.817], [7.789, 5.581, 2.494], [8.774, 1.517, 4.792], [4.331, 9.827, 4.906], [1.674, 9.355, 10.632], [3.4, 6.713, 0.937], [5.099, 4.287, 7.869], [1.624, 0.286, 6.264], [8.28, 0.782, 7.424], [7.679, 9.619, 5.33], [0.233, 7.214, 10.261], [0.782, 7.847, 7.371], [7.349, 5.698, 5.341], [5.721, 5.074, 10.526], [7.99, 0.428, 10.156], [3.646, 2.245, 7.005], [3.755, 3.163, 9.797], [0.441, 7.28, 4.59], [0.36, 5.278, 8.851], [1.401, 1.668, 0.221], [3.333, 7.818, 4.667], [9.365, 2.636, 9.439], [5.188, 7.033, 9.172], [10.147, 3.682, 3.526], [0.477, 1.392, 3.712], [2.241, 5.143, 7.309], [8.728, 2.817, 1.721], [8.92, 0.257, 2.652], [10.655, 0.219, 8.681], [4.137, 4.899, 5.132], [5.192, 0.871, 9.172], [4.181, 6.812, 7.068], [3.89, 8.991, 2.505], [8.765, 3.524, 6.67], [1.241, 2.826, 8.364], [6.581, 3.397, 3.73], [6.599, 10.447, 1.088], [10.594, 5.859, 1.949], [4.166, 8.93, 7.894], [4.043, 2.09, 4.041]]}}, "structure_relaxed_by_dft": {"cubic_cell_side_angstrom": 10.698, "positions_angstrom": {"Al": [[8.356, 3.218, 10.677], [0.018, 8.606, 0.616], [4.994, 6.606, 0.225], [6.112, 5.469, 8.826], [3.803, 6.22, 4.034], [8.454, 10.249, 0.968], [4.271, 8.354, 6.114], [1.974, 3.04, 9.992], [0.702, 4.223, 7.224], [4.654, 2.463, 8.361], [9.272, 4.564, 2.143], [6.023, 9.673, 4.483], [5.068, 3.467, 0.327], [2.842, 8.477, 1.013], [3.978, 10.176, 9.154], [10.694, 5.442, 10.602], [9.452, 1.997, 3.083], [2.609, 4.933, 1.633], [10.519, 7.11, 6.14], [5.435, 9.188, 1.523], [3.687, 2.526, 2.385], [1.012, 3.074, 4.071], [8.538, 5.282, 6.776], [6.15, 1.022, 10.684]], "B": [[3.389, 9.157, 3.902], [4.046, 7.444, 8.372]], "Ge": [[2.018, 1.692, 7.168], [7.971, 2.101, 6.31], [1.207, 6.846, 8.673], [6.585, 5.105, 3.815], [7.631, 7.624, 5.348], [7.583, 7.542, 2.258], [3.857, 4.999, 6.799], [0.818, 6.841, 3.03], [1.052, 0.216, 10.039], [9.104, 0.987, 8.898], [5.642, 2.044, 4.506], [8.752, 10.459, 4.342], [1.022, 10.689, 4.656]], "O": [[2.102, 3.323, 2.697], [5.367, 6.199, 3.26], [10.247, 9.787, 4.914], [8.829, 8.423, 1.252], [7.675, 5.476, 8.252], [6.463, 8.819, 3.001], [6.386, 0.601, 3.932], [2.854, 7.173, 9.121], [4.785, 1.8, 1.14], [10.32, 5.368, 6.37], [5.936, 8.048, 5.553], [9.137, 4.769, 0.306], [1.547, 4.515, 0.256], [8.51, 7.61, 3.807], [4.173, 4.139, 1.699], [10.213, 10.288, 0.433], [2.155, 9.822, 3.735], [6.239, 7.584, 0.982], [8.801, 7.309, 6.579], [6.2, 2.199, 6.2], [1.186, 8.137, 1.914], [4.265, 9.3, 0.046], [2.304, 5.85, 3.142], [1.18, 3.006, 5.861], [6.646, 2.748, 10.41], [2.512, 0.458, 8.782], [7.766, 5.568, 2.495], [8.734, 1.532, 4.767], [4.302, 9.808, 4.907], [1.681, 9.332, 10.593], [3.394, 6.693, 0.959], [5.117, 4.273, 7.863], [1.658, 0.272, 6.244], [8.263, 0.77, 7.377], [7.645, 9.588, 5.337], [0.226, 7.197, 10.228], [0.796, 7.848, 7.354], [7.328, 5.683, 5.337], [5.72, 5.058, 10.52], [7.964, 0.411, 10.116], [3.641, 2.285, 6.979], [3.754, 3.149, 9.763], [0.454, 7.315, 4.58], [0.336, 5.255, 8.814], [1.421, 1.675, 0.232], [3.314, 7.791, 4.651], [9.342, 2.622, 9.399], [5.185, 7.006, 9.159], [10.106, 3.675, 3.507], [0.469, 1.389, 3.692], [2.231, 5.12, 7.28], [8.691, 2.801, 1.697], [8.897, 0.249, 2.641], [10.639, 0.208, 8.638], [4.154, 4.874, 5.113], [5.184, 0.857, 9.126], [4.171, 6.775, 7.05], [3.882, 8.99, 2.493], [8.767, 3.53, 6.667], [1.237, 2.823, 8.346], [6.552, 3.379, 3.711], [6.59, 10.426, 1.097], [10.559, 5.843, 1.941], [4.141, 8.898, 7.879], [4.004, 2.06, 4.023]]}}, "run_times": ["melt and quench on the learned potential PET-MAD-S 1.6 (with VASP's single points, to correct its pressure), 6 runs (96 to 104 atoms): 7,726 to 10,232 s each on 4 vCPUs (AMD EPYC).", "r²SCAN+rVV10 relaxation in VASP, 6 runs (96 to 104 atoms): 420 to 774 s each on 16 vCPUs (AMD EPYC, Intel Xeon).", "r²SCAN response to a field in VASP, 4 runs (96 to 104 atoms): 414 to 2,269 s each on 16 vCPUs (AMD EPYC, Intel Xeon).", "r²SCAN+rVV10 force constants in VASP, 4 runs (96 to 104 atoms): 928 to 1,164 s each on 16 vCPUs (AMD EPYC).", "r²SCAN+rVV10 elastic constants in VASP, 6 runs (96 to 104 atoms): 1,244 to 1,826 s each on 16 vCPUs (AMD EPYC, Intel Xeon).", "HSE06 levels in VASP, 4 runs (96 to 104 atoms): 101 to 277 s each on 16 vCPUs (AMD EPYC, Intel Xeon).", "r²SCAN optical spectrum in VASP, 4 runs (96 to 104 atoms): 363 to 626 s each on 16 vCPUs (AMD EPYC, Intel Xeon)."]}